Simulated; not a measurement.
{"formula": "Y3Sb5O12", "space_group": "I-43m", "property": "spin–orbit splittings at the band edges", "method": {"name": "r²SCAN with spin–orbit coupling", "program": "dft", "known_error": "In our tests on 11 semiconductors with no atom heavier than tellurium, r²SCAN's split-off energies were typically 5% under the measured ones (in Carrier and Wei, arXiv:cond-mat/0403409), while its gaps are usually too narrow, and its spin splittings have had only one test against measurement (Sakano et al., arXiv:1205.3005)."}, "notes": ["The bands, and so the gap, were made self-consistent with spin–orbit coupling, with no atom moved.", "Coordinates of k are in the reciprocal axes of the conventional cell.", "The remaining notes are on the crystal's structure and ground state.", "The gap in r²SCAN is typically 20 to 30% too narrow, by our tests."], "structure": {"cell": {"a": 10.788}, "sites": [["Y", "12d", 0.25, 0.5, 0], ["Sb", "8c", 0.2424, 0.2424, 0.2424], ["Sb", "12e", 0.2825, 0, 0], ["O", "24g", 0.0999, 0.0999, 0.3968], ["O", "24g", 0.1394, 0.1394, 0.6606]], "relaxed_in": "r²SCAN", "starting_structure": "a calculated one from the Materials Project"}, "values": {"r²SCAN_gap_without_the_coupling_eV": 3.61, "r²SCAN_gap_with_the_coupling_eV": 3.6, "valence_top_at": "P", "conduction_bottom_at": "near k = (0.42, 0.42, 0.17)", "valence_spin_splitting_meV": 0, "conduction_spin_splitting_meV": 17, "conduction_spin_splitting_coefficient_α_eV_Å": 0.19}, "ground_state": {"method": "r²SCAN", "program": "dft", "energy_above_hull_meV_per_atom": 0, "magnetic_order": "none"}, "notes_on_the_results": {"notes": ["Without the coupling, neither edge is a threefold level that lies clear of the other bands, so no split-off energy is given.", "Spins at the valence edge: the band's two branches lie within 1 meV of each other. The edge is a valley away from the k-points at which time reversal makes them meet, so it has no linear coefficient.", "Spins at the conduction edge: the band's two branches lie 17 meV apart. The edge lies 0.119 Å⁻¹ from N, where time reversal makes them meet, and 6.4 meV lower than the band there. Near N they part by 2αk, with a linear coefficient α of 0.19 eV Å along [1 1 0], 0.10 along [1 −1 0], and next to nothing at right angles to both. The edge's offset is partly in a direction with less splitting, and parts the levels only as 0.069 Å⁻¹ would at the largest α. The spins circle round the point at right angles to k, in Rashba's pattern. Their component along any one axis makes up at most 81% of their squared length, with each direction of k weighted by its splitting squared. The points that are equivalent to it, or nearly, have other axes, and over them all the share is 33%. Rashba's pattern makes up 89% of the spins' squared length, with the same weights."]}, "run_times": {"this_property": ["r²SCAN+SOC single point with band energies (40 atoms, 3×3×3 k-mesh, with a search for the band edges over many further k-points): 2.5 min on 16 vCPUs (AMD EPYC)."]}}